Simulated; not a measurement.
{"formula": "Cu2ZnGeS4", "space_group": "I-4", "property": "relaxed structure and ground state", "method": {"name": "PBE0", "program": "dft", "in_general": "The crystal is relaxed with density functional theory in a plane-wave PAW code, using PBE0, a hybrid functional with a quarter of exact exchange, with spin. DFT starts from a learned potential's guess (PET-MAD or PET-OMat) where that lies near the starting structure, and from the starting structure too where the guess goes far. A few collinear magnetic orders are tried wherever a moment survives, and the relaxation keeps the starting symmetry unless such an order lowers it. All this is at 0 K, for perfectly ordered crystals, without zero-point energy, spin–orbit coupling, a Hubbard U or long-range dispersion forces. Here r²SCAN relaxes each crystal first and searches its magnetic orders. PBE0 then relaxes it again on a coarser k-mesh, and its energy is corrected to the usual mesh by the change that r²SCAN shows between the two. In HSE06, where we tested it, that leaves an error of about 2 meV per atom in an insulator, and up to 20 in a metal. Where both functionals give a crystal no moments and a gap of over 0.15 eV, and r²SCAN shows that the coarser mesh displaces its structure, that is corrected in the same way.", "caveats": ["PBE0 is meant for wide gaps. In our tests, those that it put under 5 eV were 0.5 eV too wide on average, though ZnO's and AgCl's were a little too narrow."]}, "structure": {"cell": {"a": 5.352, "c": 10.548}, "sites": [["Cu", "2a", 0, 0, 0], ["Cu", "2c", 0, 0.5, 0.25], ["Zn", "2b", 0, 0, 0.5], ["Ge", "2d", 0, 0.5, 0.75], ["S", "8g", 0.2395, 0.2557, 0.872]], "relaxed_in": "PBE0", "starting_structure": "a calculated one from the Materials Cloud three-dimensional crystals database, as copied in the data set Massive Atomic Diversity", "before_relaxation": {"space_group": "I-4", "cell": {"a": 5.267, "c": 10.484}, "sites": [["Cu", "2a", 0, 0, 0], ["Cu", "2c", 0, 0.5, 0.25], ["Zn", "2b", 0, 0, 0.5], ["Ge", "2d", 0, 0.5, 0.75], ["S", "8g", 0.2442, 0.2461, 0.8736]]}}, "values": {"volume_Å3_per_atom": 18.88, "density_g_per_cm3": 4.32, "formation_energy_eV_per_atom": -0.596, "band_gap_eV": 2.69, "least_direct_gap_eV": 2.69, "magnetic_order": "none"}, "notes_on_the_results": {"notes": ["Relaxed Cu₂ZnGeS₄: space group I-4, 8 atoms in the primitive cell, 18.88 Å³ per atom, 4.32 g/cm³", "Neighbours: Cu1 has 4 S at 2.31 Å [CuS₄ tetrahedron]. Cu2 has 4 S at 2.34 Å [CuS₄ tetrahedron]. Zn has 4 S at 2.34 Å [ZnS₄ tetrahedron]. Ge has 4 S at 2.24 Å [GeS₄ tetrahedron]. S has 1 Ge at 2.24 Å, 2 Cu at 2.31 and 2.34 Å and 1 Zn at 2.34 Å. The shortest Cu–Cu distance is 3.76 Å, Cu–Zn 3.76 Å, Cu–Ge 3.76 Å and Zn–Ge 3.76 Å.", "Formation energy: −0.596 eV per atom, from fcc Cu (space group Fm-3m), hcp Zn (space group P6_3/mmc), Ge (space group Fd-3m) and orthorhombic S₈ (space group Fddd).", "Magnetism: no moments.", "r²SCAN had relaxed the crystal to 18.53 Å³ per atom.", "Band gap (PBE0): 2.69 eV, direct, at Γ. On this structure r²SCAN's gap is 1.09 eV, and direct. PBE0 is meant for wide gaps. In our tests, those that it put under 5 eV were 0.5 eV too wide on average, though ZnO's and AgCl's were a little too narrow."]}, "run_times": {"this_calculation": ["r²SCAN single point, 4 runs (8 atoms): from 5 s (32 k-points) to 17 s (75 k-points, spin-polarised) on 4 vCPUs (AMD EPYC), summing to 38 s.", "r²SCAN relaxation (8 atoms, 75 k-points, 4 steps): 5 s on 4 vCPUs (AMD EPYC).", "PBE0 relaxation (8 atoms, 32 k-points, 5 steps): 31 s on 16 vCPUs (AMD EPYC).", "r²SCAN single point with band energies, 2 runs (8 atoms, 75 k-points): 7 s (bands at 3 k-points) and 33 s (bands at 80 k-points) on 4 vCPUs.", "PBE0 single point with band energies (8 atoms, 5×5×5 k-mesh, bands at 1 k-point): 29 s on 16 vCPUs (AMD EPYC).", "Together these used 22 vCPU-minutes."]}}